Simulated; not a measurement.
{"formula": "NaCdVO4", "space_group": "Cmcm", "property": "Seebeck coefficient against doping and temperature", "of": {"carriers": "holes"}, "method": {"name": "Boltzmann equation at a constant relaxation time, on HSE06's bands with spin–orbit coupling, as our own script fitted them to its levels and r²SCAN's", "program": "The DFT code and BoltzTraP2 26.3.1", "known_error": "In our only tests with gaps over 1 eV in r²SCAN, on three oxides and TiCoSb, whose gaps reach 2.2 eV, it fell short of all 14 measured coefficients, typically by a third."}, "notes": ["BoltzTraP2 interpolated the bands from 74 k-points that symmetry leaves distinct, and misses further points near the edges by about 1 meV.", "Each mass is that of one parabolic band with as many holes and the same conductivity or Seebeck coefficient.", "The values without an axis are for grains of all orientations side by side.", "While one sign of carrier conducts, the coefficient depends on how the relaxation time changes with energy, and not on its length. The second set of values has scattering in proportion to the density of states, which in doped crystals missed measurements by more, nearly always falling short, and sometimes had the wrong sign.", "Doping only moves the Fermi level in the static crystal's bands, which is crude at 10²¹ per cm³. Phonon drag and polarons are left out, and whether the crystal can be so doped or so heated isn't calculated.", "The remaining notes are on the crystal's structure and ground state.", "In a chromate or an alkali metal's vanadate, the gap in r²SCAN can be too wide, as four were by 15 to 23% in our tests."], "caution": "Some of these results are doubtful; see the notes after them.", "structure": {"cell": {"a": 5.828, "b": 9.129, "c": 7.034}, "sites": [["Na", "4c", 0, 0.3174, 0.25], ["Cd", "4a", 0, 0, 0], ["V", "4c", 0, 0.6498, 0.25], ["O", "8f", 0, 0.2423, 0.5562], ["O", "8g", 0.242, 0.5373, 0.25]], "relaxed_in": "r²SCAN", "starting_structure": "a calculated one from the Materials Project"}, "values": {"net_doping_per_cm3": [1e+18, 1e+19, 1e+20, 1e+21], "seebeck_coefficient_microvolt_per_K": {"300 K": [554, 357, 177, 102], "600 K": [703, 506, 316, 169], "900 K": [784, 586, 390, 211]}, "seebeck_coefficient_with_scattering_by_density_of_states_microvolt_per_K": {"300 K": [486, 290, 108, -8], "600 K": [592, 394, 202, 58], "900 K": [670, 472, 277, 111]}, "seebeck_coefficient_by_axis_microvolt_per_K": {"a": {"300 K": [540, 343, 155, 53], "600 K": [658, 461, 270, 136], "900 K": [757, 559, 365, 203]}, "b": {"300 K": [557, 361, 184, 102], "600 K": [707, 509, 319, 164], "900 K": [779, 580, 384, 202]}, "c": {"300 K": [567, 372, 198, 126], "600 K": [737, 540, 349, 188], "900 K": [804, 606, 409, 221]}}, "conductivity_over_relaxation_time_1e18_per_ohm_m_s": {"300 K": [0.017, 0.16, 1.5, 10], "600 K": [0.012, 0.12, 1.1, 9.4], "900 K": [0.0094, 0.094, 0.93, 8.4]}, "conductivity_over_relaxation_time_by_axis_1e18_per_ohm_m_s": {"a": {"300 K": [0.02, 0.2, 1.8, 6.8], "600 K": [0.011, 0.11, 1.0, 6.3], "900 K": [0.0072, 0.072, 0.7, 5.6]}, "b": {"300 K": [0.015, 0.15, 1.4, 10], "600 K": [0.011, 0.11, 1.1, 8.9], "900 K": [0.0087, 0.087, 0.85, 7.7]}, "c": {"300 K": [0.015, 0.15, 1.5, 13], "600 K": [0.014, 0.14, 1.4, 13], "900 K": [0.012, 0.12, 1.2, 12]}}, "fermi_level_below_the_valence_band_top_eV": {"300 K": [-0.1, -0.04, 0.03, 0.15], "600 K": [-0.28, -0.16, -0.04, 0.11], "900 K": [-0.49, -0.31, -0.13, 0.07]}, "conductivity_mass_in_electron_masses": {"300 K": [1.7, 1.7, 1.8, 2.8], "600 K": [2.4, 2.4, 2.5, 3.0], "900 K": [3.0, 3.0, 3.0, 3.4]}, "seebeck_mass_in_electron_masses": {"300 K": [1.6, 1.6, 1.7, 3.7], "600 K": [2.5, 2.6, 2.7, 3.6], "900 K": [3.2, 3.2, 3.2, 3.5]}, "highest_power_factor_over_relaxation_time_1e10_W_per_m_K2_s": {"300 K": 10, "600 K": 27, "900 K": 37}, "doping_at_that_power_factor_per_cm3": {"300 K": 1e+21, "600 K": 1e+21, "900 K": 1e+21}, "seebeck_coefficient_at_that_power_factor_microvolt_per_K": {"300 K": 102, "600 K": 169, "900 K": 211}, "gap_of_these_bands_eV": 4.7}, "ground_state": {"method": "r²SCAN", "program": "dft", "energy_above_hull_meV_per_atom": 0, "magnetic_order": "none"}, "notes_on_the_results": {"notes": ["The bands are r²SCAN's, corrected by a fit to HSE06's own levels at 38 k-points. Near the edges the fit misses a point that is left out of it by about 3 meV, on average.", "The bands have a gap of 4.70 eV, against a gap of 3.56 eV in r²SCAN with spin–orbit coupling.", "Within 0.3 eV of their top, the valence bands have maxima at the zone-boundary point k = (0, 1, 0) (one valley) and at the zone-boundary point k = (0, 1, 0) (one valley, 0.16 eV lower). Here k is in the reciprocal axes of the conventional cell. Valleys with a barrier of under 15 meV between them count as one.", "The highest power factor is sought among the dopings of 10¹⁷ to 10²¹ per cm³ that give the coefficient the carriers' own sign, and leave the Fermi level within 0.5 eV of the gap. At 300, 600 and 900 K it is still rising at one of those limits.", "The remaining notes are on the crystal's structure and ground state.", "Learned potentials relaxed some other structures of this formula and put them higher, and DFT didn't calculate them, so one may still be lower."]}, "run_times": {"this_property": ["r²SCAN+SOC single point with band energies, 4 runs (14 atoms, 48 k-points): from 7 s (bands at 4 k-points) to 18 s (bands at 52 k-points) on 16 vCPUs (AMD EPYC), summing to 48 s.", "Gaussian-process model of a hybrid's correction to the bands, 3 runs: 1 s each on 4 vCPUs (AMD EPYC), summing to 3 s.", "HSE06+SOC single point with band energies, 2 runs (14 atoms, 3×3×3 k-mesh, light settings): 63 s (bands at 12 k-points) and 1.7 min (bands at 18 k-points) on 16 vCPUs (AMD EPYC).", "BoltzTraP2, band interpolation and Boltzmann transport (14 atoms, 12 bands, 74 irreducible k-points): 5 s on 4 vCPUs (AMD EPYC).", "BoltzTraP2, band interpolation and search for valleys (14 atoms, 12 bands, 74 irreducible k-points): 2 s on 4 vCPUs (AMD EPYC).", "Together these used 57 vCPU-minutes."]}}